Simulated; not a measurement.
{"formula": "Rh2MnSb", "space_group": "I4/mmm", "property": "surface energy and work function", "of": {"face": "(1 0 1)", "termination": "half a plane of Sb, with Rh at 0.90 Å beneath it as cut"}, "method": {"name": "r²SCAN on a slab", "program": "dft", "known_error": "In our r²SCAN tests on four faces of Fe and Ni, work functions were 0.25 to 1.0 eV too low, and Fe's mean surface energy matched measurement; other magnets' are untested."}, "notes": ["The slab was started in the crystal's magnetic order, and no other was tried at the face.", "The surface stress is rough: in our test on one face of a metal, it went from 0.8 to 1.9 N/m with the mesh and the thickness.", "The moments are sizes, for each element's outermost atoms, however deep those lie. Each is within a sphere whose radius is about 0.4 of its atom's shortest bond, so a change in that bond at the face changes the value by that alone.", "The cut leaves half of one plane on each side, and a face that ends in a whole plane can have very different values.", "The cut breaks 23.4 Rh–Sb (2.73 Å), 11.7 Mn–Sb (2.94 Å), 11.7 Rh–Mn (2.73 Å) and 11.7 Rh–Rh (2.94 Å) bonds per nm², for the two new faces together.", "The slab is bare and stoichiometric. A learned potential (PET-OMat) chose its cut and starting positions, from which r²SCAN relaxed it. A reconstruction may have been missed, and no other thickness was tried.", "The values leave out spin–orbit coupling.", "The remaining notes are on the crystal's structure and ground state.", "r²SCAN can give a metal moments that are too large, or that the real one lacks, and can choose the wrong order."], "structure": {"cell": {"a": 4.158, "c": 7.078}, "sites": [["Rh", "4d", 0, 0.5, 0.25], ["Mn", "2a", 0, 0, 0], ["Sb", "2b", 0, 0, 0.5]], "relaxed_in": "r²SCAN", "starting_structure": "a calculated one from the Materials Cloud three-dimensional crystals database, as copied in the data set Massive Atomic Diversity", "slab": {"atoms": 24, "thickness_A": 10.8, "surface_cell": {"a": 4.6, "b": 7.47, "gamma": 96.5}}}, "values": {"surface_energy_J_per_m2": 1.61, "work_function_eV": 4.59, "tensile_surface_stress_averaged_over_directions_N_per_m": 2.3, "outer_atoms_move_out_from_slab_middle_A": {"Sb": -0.04}, "moment_within_spheres_of_topmost_atoms_μB": {"Mn": 4.05}, "their_moment_within_spheres_in_the_crystal_μB": {"Mn": 3.97}}, "ground_state": {"method": "r²SCAN", "program": "dft", "energy_above_hull_meV_per_atom": 29, "magnetic_order": "ferromagnetic"}, "notes_on_the_results": {"notes": ["Another cut of this face gives 1.55 J/m², as the mean of its two sides.", "Another cut of this face gives 1.53 J/m²."]}, "run_times": {"this_property": ["The learned potential PET-OMat, first guess at the structure, which DFT may not use (4 atoms): 10 s on 4 vCPUs (AMD EPYC).", "The learned potential PET-OMat, screening and relaxations of candidate slabs, 3 runs (at most 96 atoms): from 23 s (1 face) to 2.0 min (13 faces) on 16 vCPUs (AMD EPYC), summing to 2.9 min.", "r²SCAN relaxation in a fixed cell, 5 runs (spin-polarised, cell with vacuum): from 38 s (12 atoms, 81 k-points, 5 steps) to 84 s (24 atoms, 40 k-points, 5 steps) on 16 vCPUs (AMD EPYC), summing to 5.2 min.", "r²SCAN single point, 7 runs (spin-polarised): from 40 s (8 atoms, 1,900 k-points) to 2.0 min (24 atoms, 96 k-points, cell with vacuum) on 16 vCPUs (AMD EPYC), summing to 9.5 min.", "r²SCAN single point, 2 runs (4 atoms, spin-polarised): 1.8 min (3,480 k-points) and 1.8 min (3,211 k-points) on 4 vCPUs (AMD EPYC).", "Together these used 4.9 vCPU-hours.", "These runs were for 5 cuts of its faces together."]}}